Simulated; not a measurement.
{"formula": "BaAgAuTe2", "space_group": "Cmme", "property": "band gap under pressure", "method": {"name": "r²SCAN+rVV10, from cells of slightly less and more volume with the shape and atoms relaxed, at 0 K", "program": "dft", "known_error": "In our tests of r²SCAN on nine mostly stiff crystals without moments, the gap's dE/d ln V was on average 1.0 eV from the measured one and its dE/dP 7 meV per GPa, though a soft crystal's error per GPa can be many times that."}, "notes": ["The slopes leave out spin–orbit coupling, which can change them.", "The remaining notes are on the crystal's structure and ground state.", "r²SCAN+rVV10 puts Cu's and Ag's filled d levels too high, so such a compound's gap is typically 0.6 to 1.1 eV too narrow, and can close."], "caution": "Some of these results are doubtful; see the notes after them.", "values": {"gap_slope_with_pressure_meV_per_GPa": -82.1, "gap_slope_with_log_volume_eV": 3.41, "least_direct_gap_slope_with_log_volume_eV": 2.06, "hydrostatic_bulk_modulus_GPa": 41.6}, "structure": {"cell": {"a": 6.243, "b": 15.348, "c": 6.204}, "sites": [["Ag", "4a", 0.25, 0, 0], ["Ba", "4g", 0, 0.25, 0.2598], ["Au", "4d", 0, 0, 0.5], ["Te", "8m", 0, 0.1314, 0.7621]], "relaxed_in": "r²SCAN+rVV10", "starting_structure": "a calculated one from the Alexandria database"}, "ground_state": {"method": "r²SCAN+rVV10", "program": "dft", "energy_above_hull_meV_per_atom": 93, "band_gap_eV": 0.76, "band_gap_with_spin_orbit_eV": 0.72, "magnetic_order": "none"}, "notes_on_the_results": {"notes": ["With 2% less and more volume (steps of 0.02 in ln V), and the shape and atoms relaxed, the pressure changes by +0.87 and −0.79 GPa, which is a bulk modulus of 41.6 GPa. Each 1% of volume changes a by 0.40%, b by 0.10% and c by 0.50%.", "The r²SCAN+rVV10 gap changes by −70 meV when squeezed and by +67 meV when stretched, so dE/d ln V is 3.41 eV and dE/dP is −82.1 meV per GPa.", "The least direct gap changes by −43 meV when squeezed and by +39 meV when stretched, so its dE/d ln V is 2.06 eV and its dE/dP is −49.5 meV per GPa.", "In this method a strain lowers the structure's energy, so it is mechanically unstable, and these results are for it with its symmetry kept."]}, "run_times": {"this_property": ["r²SCAN+rVV10 relaxation in a fixed cell, 6 runs (10 atoms, 144 k-points): from 11 s (1 step) to 17 s (4 steps) on 16 vCPUs (AMD EPYC), summing to 88 s.", "r²SCAN+rVV10 single point with band energies, 3 runs (10 atoms, bands at 33 k-points): from 19 s (36 k-points) to 22 s (72 k-points) on 4 vCPUs (AMD EPYC), summing to 62 s.", "Together these used 28 vCPU-minutes."]}}